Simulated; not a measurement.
{"formula": "BaSr4Au2O8", "space_group": "I4/mmm", "property": "infrared spectrum", "method": {"name": "r²SCAN, from the harmonic vibrations at Γ and the Born charges", "program": "dft", "known_error": "In our tests of r²SCAN on 200 measured infrared and Raman lines of 41 crystals, half of the frequencies were within 1.6% and nine in ten within 7%, soft ones worst, but no intensity was compared with a measurement."}, "notes": ["Only a few kinds of bond are examined in naming a mode's motion, so it may also stretch others.", "The lines are at their harmonic, transverse frequencies. Stability away from Γ wasn't calculated. Intensities are areas, averaged over directions and for a mole of the formula as it's written. A relative one has the largest as 100, and is null where symmetry forbids the line. Brackets give the direction of the field that is absorbed. Only the main shares of the kinetic energy are given.", "The values leave out spin–orbit coupling.", "The remaining notes are on the crystal's structure and ground state.", "In our tests on compounds of Rh, Ir, Pd, Pt or Au with oxygen or a halogen, the gap in r²SCAN was typically 30 to 50% narrower than HSE06's, which may itself be too wide."], "structure": {"cell": {"a": 8.434, "c": 6.584}, "sites": [["Ba", "2a", 0, 0, 0], ["Sr", "8h", 0.2784, 0.2784, 0], ["Au", "4d", 0, 0.5, 0.25], ["O", "16n", 0, 0.2603, 0.2432]], "relaxed_in": "r²SCAN", "starting_structure": "a calculated one, made by putting other elements into a structure from the Materials Project or the Crystallography Open Database and relaxing it with the learned potential PET-OMat"}, "values": {"infrared_active_lines": 10, "strongest_line_cm-1": 534, "its_intensity_km_per_mol": 3686, "total_intensity_km_per_mol": 7824, "highest_polar_longitudinal_frequency_cm-1": 625, "lines": [{"frequency_cm-1": 44, "symmetry": "A2g", "relative_intensity": null, "raman_active": false, "kinetic_energy": "Sr 82%, O 18%"}, {"frequency_cm-1": 68, "symmetry": "B1u", "relative_intensity": null, "raman_active": false, "kinetic_energy": "Sr 92%"}, {"frequency_cm-1": 93, "symmetry": "Eu (⊥ c)", "relative_intensity": 3, "raman_active": false, "kinetic_energy": "Ba 48%, Sr 36%"}, {"frequency_cm-1": 93, "symmetry": "B1g", "relative_intensity": null, "raman_active": true, "kinetic_energy": "Au 77%, Sr 20%", "motion": "shifts AuO₄ groups"}, {"frequency_cm-1": 95, "symmetry": "A2u (∥ c)", "relative_intensity": 2, "raman_active": false, "kinetic_energy": "Ba 85%"}, {"frequency_cm-1": 102, "symmetry": "B2g", "relative_intensity": null, "raman_active": true, "kinetic_energy": "Sr 99%"}, {"frequency_cm-1": 113, "symmetry": "Eg", "relative_intensity": null, "raman_active": true, "kinetic_energy": "Au 78%, O 16%", "motion": "shifts AuO₄ groups"}, {"frequency_cm-1": 114, "symmetry": "A2u (∥ c)", "relative_intensity": 5, "raman_active": false, "kinetic_energy": "Sr 58%, Au 40%"}, {"frequency_cm-1": 142, "symmetry": "B1g", "relative_intensity": null, "raman_active": true, "kinetic_energy": "Sr 80%, Au 20%"}, {"frequency_cm-1": 145, "symmetry": "Eu (⊥ c)", "relative_intensity": 15, "raman_active": false, "kinetic_energy": "Sr 64%, Au 23%"}, {"frequency_cm-1": 151, "symmetry": "A1g", "relative_intensity": null, "raman_active": true, "kinetic_energy": "Sr 100%"}, {"frequency_cm-1": 171, "symmetry": "Eg", "relative_intensity": null, "raman_active": true, "kinetic_energy": "Sr 62%, O 31%"}, {"frequency_cm-1": 177, "symmetry": "Eu (⊥ c)", "relative_intensity": 17, "raman_active": false, "kinetic_energy": "Sr 62%, Ba 29%"}, {"frequency_cm-1": 215, "symmetry": "A2g", "relative_intensity": null, "raman_active": false, "kinetic_energy": "O 82%, Sr 18%", "motion": "turns AuO₄ groups"}, {"frequency_cm-1": 225, "symmetry": "Eg", "relative_intensity": null, "raman_active": true, "kinetic_energy": "O 68%, Sr 32%", "motion": "turns AuO₄ groups"}, {"frequency_cm-1": 251, "symmetry": "B2u", "relative_intensity": null, "raman_active": false, "kinetic_energy": "O 100%", "motion": "bends AuO₄ groups"}, {"frequency_cm-1": 264, "symmetry": "B1u", "relative_intensity": null, "raman_active": false, "kinetic_energy": "O 92%", "motion": "turns AuO₄ groups"}, {"frequency_cm-1": 279, "symmetry": "A2u (∥ c)", "relative_intensity": 38, "raman_active": false, "kinetic_energy": "O 86%", "motion": "bends AuO₄ groups"}, {"frequency_cm-1": 324, "symmetry": "Eg", "relative_intensity": null, "raman_active": true, "kinetic_energy": "O 97%", "motion": "bends AuO₄ groups"}, {"frequency_cm-1": 327, "symmetry": "A1u", "relative_intensity": null, "raman_active": false, "kinetic_energy": "O 100%", "motion": "bends AuO₄ groups"}, {"frequency_cm-1": 328, "symmetry": "Eu (⊥ c)", "relative_intensity": 13, "raman_active": false, "kinetic_energy": "O 96%", "motion": "turns AuO₄ groups"}, {"frequency_cm-1": 339, "symmetry": "Eu (⊥ c)", "relative_intensity": 20, "raman_active": false, "kinetic_energy": "O 95%"}, {"frequency_cm-1": 345, "symmetry": "B1g", "relative_intensity": null, "raman_active": true, "kinetic_energy": "O 96%", "motion": "bends AuO₄ groups"}, {"frequency_cm-1": 354, "symmetry": "A1g", "relative_intensity": null, "raman_active": true, "kinetic_energy": "O 100%", "motion": "bends AuO₄ groups"}, {"frequency_cm-1": 433, "symmetry": "B2g", "relative_intensity": null, "raman_active": true, "kinetic_energy": "O 99%", "motion": "bends AuO₄ groups"}, {"frequency_cm-1": 530, "symmetry": "B1g", "relative_intensity": null, "raman_active": true, "kinetic_energy": "O 100%", "motion": "stretches Au–O antisymmetrically"}, {"frequency_cm-1": 532, "symmetry": "Eg", "relative_intensity": null, "raman_active": true, "kinetic_energy": "O 88%", "motion": "stretches Au–O antisymmetrically"}, {"frequency_cm-1": 534, "symmetry": "Eu (⊥ c)", "relative_intensity": 100, "raman_active": false, "kinetic_energy": "O 87%", "motion": "stretches Au–O antisymmetrically"}, {"frequency_cm-1": 553, "symmetry": "A2u (∥ c)", "relative_intensity": 0, "raman_active": false, "kinetic_energy": "O 100%", "motion": "stretches Au–O antisymmetrically"}, {"frequency_cm-1": 558, "symmetry": "B2u", "relative_intensity": null, "raman_active": false, "kinetic_energy": "O 100%", "motion": "stretches Au–O symmetrically"}, {"frequency_cm-1": 602, "symmetry": "A1g", "relative_intensity": null, "raman_active": true, "kinetic_energy": "O 100%", "motion": "stretches Au–O symmetrically"}]}, "ground_state": {"method": "r²SCAN", "program": "dft", "energy_above_hull_meV_per_atom": 0, "magnetic_order": "none"}, "notes_on_the_results": {"notes": ["By symmetry, the optical modes are 3A1g + 4B1g + 2B2g + 5Eg, seen in Raman spectra alone; 4A2u + 6Eu, seen in infrared spectra alone; and A1u + 2A2g + 2B1u + 2B2u, seen in neither.", "The Born charges, as means over directions and each element's atoms, are 3.27 for Ba, 2.54 for Sr, 1.43 for Au and −2.03 for O. A line's dipole needn't follow from the mean Born charges, since their principal values run from 1.55 to 3.37 for Sr, from −0.18 to 2.23 for Au and from −2.86 to −1.61 for O."]}, "run_times": {"this_property": ["r²SCAN DFPT Γ-point phonons, permittivity and Born charges with their ground state (15 atoms, 4×4×4 k-mesh, further k-points of its own for the field's response): 43 s on 16 vCPUs (AMD EPYC)."]}}